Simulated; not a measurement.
{"formula": "LiUO2(BO3)", "space_group": "P2_1/c", "property": "orbital make-up of the electronic states", "method": {"name": "r²SCAN, with Löwdin's projections of the states", "program": "our DFT code", "known_error": "In our tests on 61 crystals, our DFT code and VASP agreed within 0.05 eV on a centre and 1 point on a share nine times in ten, but another choice of orbitals often changes a share by 10 to 60% of itself, and typically moves a centre by 0.1 eV, or by 0.3 for an early metal's d and 0.7 for a metal's p."}, "notes": ["Our DFT code projects the states on free atoms' orbitals, made orthogonal by Löwdin's method, and our own script averages over energy, so counts and shares are approximate.", "A shell's centre is the mean energy of the middle 80% of its filled states, over all its element's atoms, and its marks are the means around their 10% and 90% points. Its count includes its share of the bonds, so a formally empty shell has one too.", "What a shell has below the lowest energy that is counted, as in the 2s bands of N, O and F, is left out, so its count can be short.", "Energies are from the valence-band top, and states are counted down to −12 eV. A shell may have gaps between its marks, so its centre is a mean and needn't be a level. Weight in a distant band can pull a mark far out, and the centre too.", "In reality the 5f states of U are much changed by spin–orbit coupling and by correlation, which are left out, so their figures are only a rough guide.", "The shares of the highest filled and the lowest empty state are means over any states that are degenerate with them. Those within 0.3 eV can differ, since a flatter band nearby can outweigh that state.", "The rest of the states lies in shells that aren't named, such as most elements' outer s, or in no orbital, as between the atoms. Most metals' empty p shells aren't projected on, so their neighbours' counts and shares take in part of that weight.", "The d shell of U is wide enough to take in part of the neighbours' states, so its weight in the filled states can be too high.", "The remaining notes are on the crystal's structure and ground state.", "Where empty 5f levels set the gap, that in r²SCAN can be far narrower than a hybrid functional's, and we haven't tested it against measurement.", "With spin–orbit coupling a gap in r²SCAN is usually too narrow, so it needn't be nearer the real one than the gap without."], "values": {"filled_shells": {"U 6d": {"electrons_per_atom": 1.7, "centre_eV": -3.42, "lower_mark_eV": -5.4, "upper_mark_eV": -2.0}, "U 5f": {"electrons_per_atom": 2.5, "centre_eV": -1.85, "lower_mark_eV": -3.7, "upper_mark_eV": -0.6}, "B 2p": {"electrons_per_atom": 1.0, "centre_eV": -4.28, "lower_mark_eV": -5.2, "upper_mark_eV": -2.3}, "O 2p": {"electrons_per_atom": 4.6, "centre_eV": -2.53, "lower_mark_eV": -5.1, "upper_mark_eV": -0.8}}, "shares_within_0.3_eV_of_the_valence_band_top_percent": {"O 2p": 92, "U 5f": 3, "the rest": 5}, "shares_within_0.3_eV_of_the_conduction_band_bottom_percent": {"U 5f": 96, "O 2p": 3, "the rest": 1}, "shares_of_the_highest_filled_state_percent": {"O 2p": 95, "U 5f": 1, "the rest": 4}, "shares_of_the_lowest_empty_state_percent": {"U 5f": 99}}, "structure": {"cell": {"a": 5.778, "b": 10.586, "c": 6.848, "beta": 105.25}, "sites": [["Li", "4e", 0.0514, 0.2289, 0.125], ["U", "4e", 0.3997, 0.5655, 0.7285], ["B", "4e", 0.2794, 0.6476, 0.2001], ["O", "4e", 0.147, 0.7435, 0.67], ["O", "4e", 0.1617, 0.05, 0.1791], ["O", "4e", 0.3472, 0.5856, 0.0477], ["O", "4e", 0.3517, 0.1759, 0.7143], ["O", "4e", 0.3588, 0.5903, 0.3863]], "relaxed_in": "r²SCAN", "starting_structure": "a measured one from the Crystallography Open Database"}, "ground_state": {"method": "r²SCAN", "program": "our DFT code", "energy_above_hull_meV_per_atom": 0, "magnetic_order": "none"}, "run_times": {"this_property": ["Our DFT code, r²SCAN single point with density of states (32 atoms, 60 k-points, 540-point k-mesh for the density of states): 77 s on 16 vCPUs (AMD EPYC)."]}}